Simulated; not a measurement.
{"formula": "MnAu3Zn", "space_group": "P2_1/m", "property": "relaxed structure and formation energy", "method": {"name": "r²SCAN", "program": "our DFT code", "known_error": "On magnetic metals in our tests, it missed measured formation enthalpies by 0.08 eV per atom and volumes by 2% on average. Its competing phases and elements may have used any of our builds. Put on one zero, their energies agreed within 0.13 meV per atom in nine of ten, but about one magnetic run in fifty ended in another state."}, "notes": ["A learned potential took the relaxation's first steps, and DFT finished it. No distortion of lower symmetry was looked for, except any that an order of spins or orbitals brings, so the crystal may be unstable against one.", "The values with spin–orbit coupling rest on a further run, with no atom moved and the spins started along c. All the others leave it out. In our tests on six compounds, our DFT code and VASP differed by 0.01 eV per atom on average in the coupling's effect on the formation energy.", "The hull is built from a list of measured and predicted phases of these elements, in the same method. Most of those were relaxed by a learned potential and then loosely by DFT, which in a few left the potential's cell as it was.", "In our tests the cohesive energies of 22 transition metals missed by 0.4 eV per atom on average, and a compound carries its elements' errors in proportion.", "The states at the Fermi level are averaged over about 0.1 eV.", "A label such as Au1 counts that element's sites, in the structure's order.", "The formation energy is relative to antiferromagnetic δ-Mn (lower in r²SCAN than its usual form), fcc Au and hcp Zn.", "Our list of phases has no other structure of this formula, so none was compared.", "r²SCAN can give a metal moments that are too large, or that the real one lacks, and can choose the wrong order."], "caution": "Some of these results are doubtful; see the notes after them.", "values": {"formation_energy_eV_per_atom": -0.251, "energy_above_hull_meV_per_atom": 21, "cohesive_energy_eV_per_atom": 3.25, "band_gap_eV": 0.0, "states_at_fermi_level_per_eV_per_atom": 0.27, "unenhanced_sommerfeld_coefficient_mJ_per_K2_per_mol_of_atoms": 0.65, "density_g_per_cm3": 14.44, "volume_Å3_per_atom": 16.36, "magnetic_order": "antiferromagnetic", "kind_of_order_is_decided_in_this_method": true, "net_moment_μB_per_formula_unit": 0.0, "formation_energy_with_spin_orbit_eV_per_atom": -0.263, "band_gap_with_spin_orbit_eV": 0.0, "states_at_fermi_level_with_spin_orbit_per_eV_per_atom": 0.27, "dimensions_of_bonding": 3, "is_polar": false, "nearest_neighbours_Å": {"Au–Zn": 2.72, "Mn–Au": 2.73}, "neighbours": {"Mn": "9 Au at 2.73 to 3.00 Å and 3 Zn (1 at 2.97 and 2 at 3.16 Å)", "Au1": "3 Zn (2 at 2.73 and 1 at 3.00 Å), 2 Mn at 2.73 Å and 7 Au at 2.84 to 3.16 Å", "Au2": "4 Zn (1 at 2.78, 2 at 2.80 and 1 at 2.82 Å), 4 Mn at 2.79 Å and 4 Au (1 at 2.84, 1 at 2.85 and 2 at 3.17 Å)", "Au3": "2 Zn at 2.72 and 2.74 Å, 3 Mn (2 at 2.74 and 1 at 3.00 Å) and 7 Au (1 at 2.85, 4 at 2.88 and 2 at 3.16 Å)", "Zn": "9 Au at 2.72 to 3.00 Å and 3 Mn (1 at 2.97 and 2 at 3.16 Å)"}, "lowest_mixture_of_other_formulas": [{"formula": "MnAu2", "space_group": "I4/mmm", "share_of_atoms": 0.6, "formation_energy_eV_per_atom": -0.299, "structure_is_from": "the Materials Project"}, {"formula": "AuZn", "space_group": "P2_13", "share_of_atoms": 0.4, "formation_energy_eV_per_atom": -0.232, "structure_is_by_analogy": true}], "energy_above_that_mixture_meV_per_atom": 21}, "structure": {"cell": {"a": 4.737, "b": 4.713, "c": 7.703, "beta": 107.96}, "sites": [["Mn", "2e", 0.1229, 0.25, 0.2987], ["Au", "2e", 0.5294, 0.25, 0.113], ["Au", "2e", 0.7244, 0.25, 0.5001], ["Au", "2e", 0.9168, 0.25, 0.889], ["Zn", "2e", 0.3219, 0.25, 0.7038]], "relaxed_in": "r²SCAN", "before_relaxation": {"source": "a calculated one from the Alexandria database", "space_group": "P2_1/m", "cell": {"a": 4.776, "b": 4.725, "c": 7.761, "beta": 107.58}, "sites": [["Mn", "2e", 0.107, 0.25, 0.2997], ["Au", "2e", 0.5164, 0.25, 0.1144], ["Au", "2e", 0.7099, 0.25, 0.5015], ["Au", "2e", 0.9045, 0.25, 0.8906], ["Zn", "2e", 0.3037, 0.25, 0.7012]]}}, "notes_on_the_results": {"notes": ["The AuZn in the mixture lies 10 meV per atom below a measured form, which is in space group Pm-3m (COD 1510322).", "Against the structure on which the magnetic orders were first compared, the lowest one's relaxation strains the crystal by up to 1.2% and shifts atoms by up to 0.12 Å."]}, "run_times": {"relaxation_and_ground_state": ["The learned potential PET-OMat, first guess at the structure, which DFT may not use (10 atoms): 10 s on 4 vCPUs (AMD EPYC).", "Our DFT code, r²SCAN single point (10 atoms, 60 k-points, spin-polarised): 17 s on 4 vCPUs (AMD EPYC).", "Our DFT code, r²SCAN single point, 19 runs (spin-polarised): from 11 s (10 atoms, 280 k-points, light settings) to 2.6 min (40 atoms, 198 k-points) on 16 vCPUs (AMD EPYC), summing to 11 min.", "Our DFT code, r²SCAN relaxation, 5 runs (spin-polarised): from 24 s (10 atoms, 224 k-points, 5 steps) to 7.2 min (40 atoms, 198 k-points, 5 steps) on 16 vCPUs (AMD EPYC), summing to 10 min.", "Our DFT code, r²SCAN single point with band energies (10 atoms, 792 k-points, bands at 407 k-points, spin-polarised): 84 s on 16 vCPUs (AMD EPYC).", "Our DFT code, r²SCAN single point with density of states (10 atoms, 120 k-points, 960-point k-mesh for the density of states, spin-polarised): 34 s on 16 vCPUs (AMD EPYC).", "Our DFT code, r²SCAN+SOC single point with density of states (10 atoms, 120 k-points, 960-point k-mesh for the density of states): 1.8 min on 16 vCPUs (AMD EPYC).", "Together these used 6.7 vCPU-hours."]}}